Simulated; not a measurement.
{"formula": "K2Ca4USi4O16", "space_group": "P-1", "property": "infrared spectrum", "method": {"name": "r²SCAN, from the harmonic vibrations at Γ and the Born charges", "program": "dft", "known_error": "In our tests of r²SCAN on 200 measured infrared and Raman lines of 41 crystals, half of the frequencies were within 1.6% and nine in ten within 7%, soft ones worst, but no intensity was compared with a measurement."}, "notes": ["By symmetry, the optical modes are 39Ag, seen in Raman spectra alone; and 39Au, seen in infrared spectra alone.", "Only a few kinds of bond are examined in naming a mode's motion, so it may also stretch others.", "The lines are at their harmonic, transverse frequencies. Stability away from Γ wasn't calculated. Intensities are areas, averaged over directions and for a mole of the formula as it's written. A relative one has the largest as 100, and is null where symmetry forbids the line. Only the main shares of the kinetic energy are given.", "In our test on UO₂F₂, two programs' U–O stretches differed by 5 to 7%.", "The values leave out spin–orbit coupling.", "The remaining notes are on the crystal's structure and ground state.", "Where empty 5f levels set the gap, that in r²SCAN can be far narrower than a hybrid functional's, and we haven't tested it against measurement.", "With spin–orbit coupling a gap in r²SCAN is usually too narrow, so it needn't be nearer the real one than the gap without."], "caution": "Some of these results are doubtful; see the notes after them.", "structure": {"cell": {"a": 6.644, "b": 6.693, "c": 9.689, "alpha": 98.32, "beta": 93.77, "gamma": 112.22}, "sites": [["K", "2i", 0.3287, 0.6811, 0.9578], ["Ca", "2i", 0.2257, 0.9676, 0.3878], ["Ca", "2i", 0.2592, 0.5148, 0.5725], ["U", "1a", 0, 0, 0], ["Si", "2i", 0.2445, 0.4787, 0.2648], ["Si", "2i", 0.3268, 0.0827, 0.7116], ["O", "2i", 0.0797, 0.5533, 0.3545], ["O", "2i", 0.1433, 0.3491, 0.1043], ["O", "2i", 0.1608, 0.9293, 0.1354], ["O", "2i", 0.1625, 0.155, 0.6202], ["O", "2i", 0.257, 0.0207, 0.8631], ["O", "2i", 0.3527, 0.3564, 0.3605], ["O", "2i", 0.3748, 0.8942, 0.6125], ["O", "2i", 0.439, 0.7046, 0.2384]], "relaxed_in": "r²SCAN", "starting_structure": "a measured one from the Crystallography Open Database"}, "values": {"infrared_active_lines": 39, "strongest_line_cm-1": 953, "its_intensity_km_per_mol": 2409, "total_intensity_km_per_mol": 18904, "highest_polar_longitudinal_frequency_cm-1": 1099, "lines": [{"frequency_cm-1": 50, "symmetry": "Au", "relative_intensity": 1, "raman_active": false, "kinetic_energy": "K 47%, O 25%, Ca 15%"}, {"frequency_cm-1": 58, "symmetry": "Ag", "relative_intensity": null, "raman_active": true, "kinetic_energy": "O 50%, K 31%"}, {"frequency_cm-1": 69, "symmetry": "Au", "relative_intensity": 2, "raman_active": false, "kinetic_energy": "K 53%, O 23%"}, {"frequency_cm-1": 84, "symmetry": "Au", "relative_intensity": 1, "raman_active": false, "kinetic_energy": "O 54%, K 16%"}, {"frequency_cm-1": 88, "symmetry": "Ag", "relative_intensity": null, "raman_active": true, "kinetic_energy": "K 72%, O 19%"}, {"frequency_cm-1": 98, "symmetry": "Ag", "relative_intensity": null, "raman_active": true, "kinetic_energy": "O 49%, K 23%, Si 18%"}, {"frequency_cm-1": 111, "symmetry": "Ag", "relative_intensity": null, "raman_active": true, "kinetic_energy": "O 51%, K 30%"}, {"frequency_cm-1": 111, "symmetry": "Au", "relative_intensity": 3, "raman_active": false, "kinetic_energy": "U 31%, K 23%, O 22%"}, {"frequency_cm-1": 119, "symmetry": "Au", "relative_intensity": 3, "raman_active": false, "kinetic_energy": "K 36%, O 30%, U 20%"}, {"frequency_cm-1": 119, "symmetry": "Ag", "relative_intensity": null, "raman_active": true, "kinetic_energy": "O 50%, K 20%, Ca 16%"}, {"frequency_cm-1": 132, "symmetry": "Ag", "relative_intensity": null, "raman_active": true, "kinetic_energy": "K 39%, O 34%, Ca 19%"}, {"frequency_cm-1": 136, "symmetry": "Au", "relative_intensity": 0, "raman_active": false, "kinetic_energy": "O 41%, K 29%, U 19%"}, {"frequency_cm-1": 147, "symmetry": "Au", "relative_intensity": 2, "raman_active": false, "kinetic_energy": "Ca 41%, O 40%"}, {"frequency_cm-1": 150, "symmetry": "Ag", "relative_intensity": null, "raman_active": true, "kinetic_energy": "K 51%, Ca 25%, O 19%"}, {"frequency_cm-1": 158, "symmetry": "Au", "relative_intensity": 5, "raman_active": false, "kinetic_energy": "O 51%, K 31%"}, {"frequency_cm-1": 163, "symmetry": "Ag", "relative_intensity": null, "raman_active": true, "kinetic_energy": "O 40%, Ca 36%, K 20%"}, {"frequency_cm-1": 167, "symmetry": "Au", "relative_intensity": 2, "raman_active": false, "kinetic_energy": "O 40%, K 26%, Ca 16%"}, {"frequency_cm-1": 168, "symmetry": "Ag", "relative_intensity": null, "raman_active": true, "kinetic_energy": "O 55%, Ca 39%"}, {"frequency_cm-1": 183, "symmetry": "Ag", "relative_intensity": null, "raman_active": true, "kinetic_energy": "O 46%, Ca 43%"}, {"frequency_cm-1": 192, "symmetry": "Au", "relative_intensity": 15, "raman_active": false, "kinetic_energy": "Ca 49%, O 42%"}, {"frequency_cm-1": 195, "symmetry": "Au", "relative_intensity": 2, "raman_active": false, "kinetic_energy": "O 51%, U 26%"}, {"frequency_cm-1": 197, "symmetry": "Ag", "relative_intensity": null, "raman_active": true, "kinetic_energy": "O 48%, Ca 48%"}, {"frequency_cm-1": 208, "symmetry": "Au", "relative_intensity": 11, "raman_active": false, "kinetic_energy": "O 60%, Ca 34%"}, {"frequency_cm-1": 209, "symmetry": "Ag", "relative_intensity": null, "raman_active": true, "kinetic_energy": "O 53%, Ca 41%"}, {"frequency_cm-1": 210, "symmetry": "Au", "relative_intensity": 11, "raman_active": false, "kinetic_energy": "Ca 66%, O 29%"}, {"frequency_cm-1": 216, "symmetry": "Ag", "relative_intensity": null, "raman_active": true, "kinetic_energy": "O 59%, Ca 22%, Si 17%"}, {"frequency_cm-1": 223, "symmetry": "Au", "relative_intensity": 5, "raman_active": false, "kinetic_energy": "O 64%, Ca 19%"}, {"frequency_cm-1": 227, "symmetry": "Ag", "relative_intensity": null, "raman_active": true, "kinetic_energy": "O 67%, Si 19%"}, {"frequency_cm-1": 230, "symmetry": "Au", "relative_intensity": 9, "raman_active": false, "kinetic_energy": "O 60%, Ca 28%"}, {"frequency_cm-1": 235, "symmetry": "Ag", "relative_intensity": null, "raman_active": true, "kinetic_energy": "Ca 64%, O 28%"}, {"frequency_cm-1": 244, "symmetry": "Au", "relative_intensity": 8, "raman_active": false, "kinetic_energy": "O 70%, Ca 20%"}, {"frequency_cm-1": 248, "symmetry": "Ag", "relative_intensity": null, "raman_active": true, "kinetic_energy": "O 81%", "motion": "turns Si₂O₇ groups"}, {"frequency_cm-1": 261, "symmetry": "Au", "relative_intensity": 25, "raman_active": false, "kinetic_energy": "O 51%, Ca 36%"}, {"frequency_cm-1": 262, "symmetry": "Ag", "relative_intensity": null, "raman_active": true, "kinetic_energy": "O 56%, Ca 37%"}, {"frequency_cm-1": 269, "symmetry": "Au", "relative_intensity": 17, "raman_active": false, "kinetic_energy": "Ca 57%, O 31%"}, {"frequency_cm-1": 272, "symmetry": "Ag", "relative_intensity": null, "raman_active": true, "kinetic_energy": "O 46%, Ca 46%"}, {"frequency_cm-1": 280, "symmetry": "Ag", "relative_intensity": null, "raman_active": true, "kinetic_energy": "Ca 65%, O 30%"}, {"frequency_cm-1": 288, "symmetry": "Ag", "relative_intensity": null, "raman_active": true, "kinetic_energy": "O 74%, Ca 17%"}, {"frequency_cm-1": 296, "symmetry": "Au", "relative_intensity": 44, "raman_active": false, "kinetic_energy": "Ca 50%, O 41%"}, {"frequency_cm-1": 302, "symmetry": "Au", "relative_intensity": 2, "raman_active": false, "kinetic_energy": "O 90%", "motion": "bends Si₂O₇ groups"}, {"frequency_cm-1": 314, "symmetry": "Au", "relative_intensity": 8, "raman_active": false, "kinetic_energy": "O 81%"}, {"frequency_cm-1": 319, "symmetry": "Ag", "relative_intensity": null, "raman_active": true, "kinetic_energy": "O 96%", "motion": "bends Si₂O₇ groups"}, {"frequency_cm-1": 336, "symmetry": "Au", "relative_intensity": 1, "raman_active": false, "kinetic_energy": "O 89%", "motion": "bends Si₂O₇ groups"}, {"frequency_cm-1": 353, "symmetry": "Ag", "relative_intensity": null, "raman_active": true, "kinetic_energy": "O 92%", "motion": "bends Si₂O₇ groups"}, {"frequency_cm-1": 369, "symmetry": "Ag", "relative_intensity": null, "raman_active": true, "kinetic_energy": "O 92%", "motion": "bends Si₂O₇ groups"}, {"frequency_cm-1": 383, "symmetry": "Au", "relative_intensity": 7, "raman_active": false, "kinetic_energy": "O 93%", "motion": "bends Si₂O₇ groups"}, {"frequency_cm-1": 401, "symmetry": "Au", "relative_intensity": 19, "raman_active": false, "kinetic_energy": "O 96%", "motion": "bends Si₂O₇ groups"}, {"frequency_cm-1": 425, "symmetry": "Ag", "relative_intensity": null, "raman_active": true, "kinetic_energy": "O 97%", "motion": "bends Si₂O₇ groups"}, {"frequency_cm-1": 439, "symmetry": "Au", "relative_intensity": 8, "raman_active": false, "kinetic_energy": "O 84%", "motion": "bends Si₂O₇ groups"}, {"frequency_cm-1": 440, "symmetry": "Ag", "relative_intensity": null, "raman_active": true, "kinetic_energy": "O 96%", "motion": "bends Si₂O₇ groups"}, {"frequency_cm-1": 451, "symmetry": "Au", "relative_intensity": 26, "raman_active": false, "kinetic_energy": "O 72%, Si 26%", "motion": "bends Si₂O₇ groups"}, {"frequency_cm-1": 452, "symmetry": "Ag", "relative_intensity": null, "raman_active": true, "kinetic_energy": "O 67%, Si 31%", "motion": "bends Si₂O₇ groups"}, {"frequency_cm-1": 461, "symmetry": "Au", "relative_intensity": 30, "raman_active": false, "kinetic_energy": "O 66%, Si 30%", "motion": "bends Si₂O₇ groups"}, {"frequency_cm-1": 462, "symmetry": "Ag", "relative_intensity": null, "raman_active": true, "kinetic_energy": "O 67%, Si 29%", "motion": "bends Si₂O₇ groups"}, {"frequency_cm-1": 493, "symmetry": "Au", "relative_intensity": 10, "raman_active": false, "kinetic_energy": "O 74%, Si 24%", "motion": "bends Si₂O₇ groups"}, {"frequency_cm-1": 502, "symmetry": "Ag", "relative_intensity": null, "raman_active": true, "kinetic_energy": "O 74%, Si 21%", "motion": "bends Si₂O₇ groups"}, {"frequency_cm-1": 523, "symmetry": "Ag", "relative_intensity": null, "raman_active": true, "kinetic_energy": "O 70%, Si 29%", "motion": "bends Si₂O₇ groups"}, {"frequency_cm-1": 526, "symmetry": "Au", "relative_intensity": 7, "raman_active": false, "kinetic_energy": "O 69%, Si 29%", "motion": "bends Si₂O₇ groups"}, {"frequency_cm-1": 563, "symmetry": "Au", "relative_intensity": 15, "raman_active": false, "kinetic_energy": "O 65%, Si 31%", "motion": "bends Si₂O₇ groups"}, {"frequency_cm-1": 566, "symmetry": "Ag", "relative_intensity": null, "raman_active": true, "kinetic_energy": "O 75%, Si 24%", "motion": "bends Si₂O₇ groups"}, {"frequency_cm-1": 661, "symmetry": "Ag", "relative_intensity": null, "raman_active": true, "kinetic_energy": "Si 59%, O 41%", "motion": "stretches Si–O symmetrically"}, {"frequency_cm-1": 663, "symmetry": "Au", "relative_intensity": 5, "raman_active": false, "kinetic_energy": "Si 61%, O 39%", "motion": "stretches Si–O symmetrically"}, {"frequency_cm-1": 706, "symmetry": "Ag", "relative_intensity": null, "raman_active": true, "kinetic_energy": "O 94%", "motion": "stretches U–O"}, {"frequency_cm-1": 784, "symmetry": "Au", "relative_intensity": 37, "raman_active": false, "kinetic_energy": "O 87%", "motion": "stretches U–O"}, {"frequency_cm-1": 829, "symmetry": "Ag", "relative_intensity": null, "raman_active": true, "kinetic_energy": "O 85%, Si 15%", "motion": "stretches Si–O"}, {"frequency_cm-1": 836, "symmetry": "Au", "relative_intensity": 87, "raman_active": false, "kinetic_energy": "O 86%", "motion": "stretches Si–O"}, {"frequency_cm-1": 908, "symmetry": "Au", "relative_intensity": 77, "raman_active": false, "kinetic_energy": "O 72%, Si 28%", "motion": "stretches Si–O"}, {"frequency_cm-1": 919, "symmetry": "Ag", "relative_intensity": null, "raman_active": true, "kinetic_energy": "O 60%, Si 40%", "motion": "stretches Si–O antisymmetrically"}, {"frequency_cm-1": 926, "symmetry": "Au", "relative_intensity": 63, "raman_active": false, "kinetic_energy": "O 58%, Si 42%", "motion": "stretches Si–O antisymmetrically"}, {"frequency_cm-1": 930, "symmetry": "Au", "relative_intensity": 60, "raman_active": false, "kinetic_energy": "O 58%, Si 42%", "motion": "stretches Si–O antisymmetrically"}, {"frequency_cm-1": 932, "symmetry": "Ag", "relative_intensity": null, "raman_active": true, "kinetic_energy": "O 78%, Si 21%", "motion": "stretches Si–O symmetrically"}, {"frequency_cm-1": 950, "symmetry": "Ag", "relative_intensity": null, "raman_active": true, "kinetic_energy": "O 58%, Si 41%", "motion": "stretches Si–O antisymmetrically"}, {"frequency_cm-1": 953, "symmetry": "Au", "relative_intensity": 100, "raman_active": false, "kinetic_energy": "O 64%, Si 36%", "motion": "stretches Si–O"}, {"frequency_cm-1": 962, "symmetry": "Au", "relative_intensity": 7, "raman_active": false, "kinetic_energy": "O 57%, Si 43%", "motion": "stretches Si–O antisymmetrically"}, {"frequency_cm-1": 964, "symmetry": "Ag", "relative_intensity": null, "raman_active": true, "kinetic_energy": "O 57%, Si 43%", "motion": "stretches Si–O antisymmetrically"}, {"frequency_cm-1": 1047, "symmetry": "Ag", "relative_intensity": null, "raman_active": true, "kinetic_energy": "O 62%, Si 38%", "motion": "stretches Si–O antisymmetrically"}, {"frequency_cm-1": 1058, "symmetry": "Au", "relative_intensity": 51, "raman_active": false, "kinetic_energy": "O 86%", "motion": "stretches Si–O antisymmetrically"}, {"frequency_cm-1": 1059, "symmetry": "Ag", "relative_intensity": null, "raman_active": true, "kinetic_energy": "O 83%, Si 17%", "motion": "stretches Si–O antisymmetrically"}]}, "ground_state": {"method": "r²SCAN", "program": "dft", "energy_above_hull_meV_per_atom": 3, "magnetic_order": "none"}, "notes_on_the_results": {"notes": ["The second strongest line, at 836 cm⁻¹, is 87% as strong as the strongest, so a small error could make them change places.", "The Born charges, as means over directions and each element's atoms, are 1.21 for K, 2.41 for Ca, 5.00 for U, 3.22 for Si and −1.87 for O. A line's dipole needn't follow from the mean Born charges, since their principal values run from −3.67 to −0.69 for O."]}, "run_times": {"this_property": ["r²SCAN DFPT Γ-point phonons, permittivity and Born charges with their ground state (27 atoms, 48 k-points, 4×4×4 k-mesh for the field's response in a reduced basis): 44 min on 16 vCPUs (AMD EPYC)."]}}